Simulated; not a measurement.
{"formula": "Tl2(OH)Cl", "space_group": "P2_1/m", "property": "refractive index and optical absorption", "method": {"name": "r²SCAN+rVV10 by independent particles, moved to HSE06's gap, without excitons, local fields, phonons or spin–orbit coupling", "program": "dft", "known_error": "In our tests on 54 crystals with direct gaps over 1.2 eV, it missed the refractive index measured below the gap by 3% on average, while Abbe numbers were about a quarter too high, and absorption near the edge was often only half the measured."}, "notes": ["Local fields would lower the index and the absorption most for light polarised perpendicular to its layers. In our tests on four layered semiconductors, that index less the one within the layers was 0.2 to 0.6 too high, so a large birefringence may be half the real one, and a small one many times too small or of the wrong sign. If p, d or f levels of Tl form a band edge, spin–orbit coupling mixes them, which can shrink the spread between polarisations.", "The onsets share the error of HSE06's gap. In our tests on ten halides of Tl or Pb, HSE06 without spin–orbit coupling missed the measured gap by 0.3 eV on average, either way.", "In our tests on five halides of Tl or Pb, HSE06's gap with the coupling was 0.4 to 1.0 eV narrower than the measured one.", "Coordinates of k are in the reciprocal axes of the conventional cell.", "The remaining notes are on the crystal's structure and ground state.", "The gap in r²SCAN+rVV10 is typically 20 to 30% too narrow, by our tests.", "With spin–orbit coupling a gap in r²SCAN+rVV10 is usually too narrow, so it needn't be nearer the real one than the gap without."], "caution": "Some of these results are doubtful; see the notes after them.", "values": {"refractive_index_at_long_wavelengths": 2.28, "electronic_permittivity": 5.19, "refractive_index_at_589_nm": 2.43, "refractive_index_at_589_nm_by_polarisation": {"nearly perpendicular to the bc plane": 2.34, "at 9° from c": 2.46, "along b": 2.49}, "birefringence_at_long_wavelengths": 0.093, "birefringence_at_589_nm": 0.142, "abbe_number": 10, "onset_of_direct_absorption_at_1_per_μm_eV": 2.95, "onset_above_band_gap_eV": 0.23, "onset_of_direct_absorption_at_10_per_μm_eV": 3.36, "direct_absorption_at_589_nm_per_μm": 0, "efficiency_of_an_ideal_solar_cell_0.5_μm_thick_by_direct_absorption_percent": 4.7}, "structure": {"cell": {"a": 6.538, "b": 3.98, "c": 8.476, "beta": 110.37}, "sites": [["Tl", "2e", 0.2125, 0.25, 0.3602], ["Tl", "2e", 0.7156, 0.25, 0.966], ["O", "2e", 0.0612, 0.25, 0.8721], ["H", "2e", 0.1255, 0.25, 0.7846], ["Cl", "2e", 0.7452, 0.25, 0.3585]], "relaxed_in": "r²SCAN+rVV10", "starting_structure": "a calculated one, made by putting other elements into a structure from the Materials Project or the Crystallography Open Database and relaxing it with the learned potential PET-OMat"}, "ground_state": {"method": "r²SCAN+rVV10", "program": "dft", "energy_above_hull_meV_per_atom": 16, "magnetic_order": "none"}, "notes_on_the_results": {"notes": ["Every transition is moved up by 0.48 eV, which makes the least direct gap 2.94 eV, as in HSE06. The band gap in HSE06 is 2.72 eV, and without phonons nothing is absorbed between the two.", "The transition across r²SCAN+rVV10's least direct gap, at a point near k = (0.5, 0.45, −0.5), is allowed: its Kane energy 2|p|²/m is 2.40 eV, as a mean over polarisations.", "Some polarisation reaches 1 per μm at 2.94 eV, and at 3.23 eV all of them do, a spread of 0.29 eV. The first polarisation lies along b and the last at 53° from c, 90° apart.", "Up to 10 eV, the mean ε₂, smoothed by 0.1 eV, has a peak of 6.8 at 5.8 eV.", "Sunlight (AM1.5G) offers 3.8 mA/cm² above the band gap of 2.72 eV, of which a film 500 nm thick on a mirror, with no reflection at its front, absorbs 2.1 by direct transitions. With only the radiative loss of a perfect absorber with that gap, a film's efficiency would be 4.7%.", "Spin–orbit coupling, which is left out, narrows the least direct gap by 0.14 eV, and may move the onsets by as much."]}, "run_times": {"this_property": ["HSE06 single point with band energies (10 atoms, 50 k-points, bands at 10 k-points): 25 s on 16 vCPUs (Intel Xeon).", "r²SCAN+rVV10 single point with independent-particle optics (10 atoms, 96 k-points, 48-point k-mesh for the optics, 80 bands, k·p interpolation between the k-points): 30 s on 4 vCPUs (Intel Xeon).", "r²SCAN+rVV10 single point with independent-particle optics (10 atoms, 96 k-points, 1 k-point for the optics, 17 empty bands): 18 s on 4 vCPUs (Intel Xeon).", "Together these used 9.9 vCPU-minutes."]}}